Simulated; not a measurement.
{"formula": "TlFe2SnCl8", "space_group": "P1", "property": "Mössbauer parameters", "of": {"nucleus": "119Sn"}, "method": {"name": "r²SCAN+rVV10", "program": "dft", "known_error": "In our tests its isomer shifts missed 27 measured ones by 0.12 mm/s on average, and its splittings were typically a quarter off, and too large for tin(II)."}, "notes": ["The parameters are for atoms at rest. Velocities are for the γ ray of 23.87 keV. They are calculated without the U, on the structure and in the magnetic order that r²SCAN+U+rVV10 gave. The splitting has the sign of eQVzz, for the excited level's tabulated quadrupole moment Q of −132 mb (Stone, IAEA, INDC(NDS)-0833, 2021).", "The hyperfine field rests on the calculated magnetic order, leaves out its orbital and dipolar parts, and isn't given as a value. At Sb in Pd₂MnSb it was 15% too large (Phys. Rev. C 13, OSTI 7362589).", "The isomer shift is against CaSnO₃ or SnO₂, from the density at the nucleus by a straight line that is fitted to the measured shifts of 27 sites. How well it ranks similar crystals hasn't been tested.", "Spin–orbit coupling is left out, which can move the gradients at and beside Tl and Sn. In our tests it moved some heavy elements' by next to nothing, and Bi's in Bi₂Se₃ by over half.", "The gradients are those of the magnetic state, whose order, uneven filling of the orbitals or slight distortion can give a site a gradient or an asymmetry that the structure's symmetry forbids.", "The remaining notes are on the crystal's structure and ground state.", "In our tests on five chlorides and bromides, the gap in r²SCAN with a U was up to 1.5 eV too narrow.", "r²SCAN+U+rVV10 can choose the wrong magnetic order, or give one to a crystal that really has none.", "With a U, an order of the d orbitals can distort a crystal far more than it really does."], "caution": "Some of these results are doubtful; see the notes after them.", "structure": {"cell": {"a": 6.649, "b": 6.72, "c": 8.66, "alpha": 87.69, "beta": 76.4, "gamma": 64.82}, "sites": [["Tl", "1a", 0, 0, 0], ["Fe", "1a", 0.3427, 0.9215, 0.3993], ["Fe", "1a", 0.4368, 0.2643, 0.7913], ["Sn", "1a", 0.9937, 0.5834, 0.4755], ["Cl", "1a", 0.0604, 0.2259, 0.3119], ["Cl", "1a", 0.0903, 0.475, 0.9271], ["Cl", "1a", 0.1868, 0.8326, 0.6404], ["Cl", "1a", 0.2896, 0.6395, 0.2521], ["Cl", "1a", 0.4244, 0.2285, 0.5352], ["Cl", "1a", 0.5475, 0.9405, 0.8933], ["Cl", "1a", 0.6892, 0.3906, 0.7936], ["Cl", "1a", 0.7237, 0.7881, 0.268]], "relaxed_in": "r²SCAN+U+rVV10 (U = 2.5 eV on Fe)", "starting_structure": "a calculated one from the Alexandria database"}, "values": {"sites": {"Sn": {"isomer_shift_mm_per_s": 3.87, "quadrupole_splitting_mm_per_s": 1.13, "Vzz_1e21_V_per_m2": -13.0, "asymmetry": 0.56, "Vzz_axis": "at 27° to its shortest bond (to Cl)", "contact_hyperfine_field_T": null}}}, "ground_state": {"method": "r²SCAN+U+rVV10", "program": "dft", "energy_above_hull_meV_per_atom": 109, "magnetic_order": "ferrimagnetic", "kind_of_order_is_decided_in_this_method": false}, "notes_on_the_results": {"notes": ["At Sn the calculation gives a contact hyperfine field of +9.2 T, counted as positive along the crystal's net spin moment.", "By Löwdin's projections, Sn's valence shell holds 1.90 s and 1.37 p electrons, of which the p orbital along the axis of Vzz holds 0.53 electrons, and the two across it 0.42 each on average. These counts move charge from anions to cations, so they compare only between sites with like neighbours, and to about 0.03 electron. In our tests an imbalance of under 0.2 electron followed the gradient poorly. In a few test crystals an s electron was worth about +3.6 mm/s of shift, and a p electron −0.4.", "By the DFT code in r²SCAN+rVV10 the crystal is a metal, with moments of up to 3.75 μB, so these values are of another state than the DFT code's in r²SCAN+U+rVV10.", "The remaining notes are on the crystal's structure and ground state.", "The crystal's relaxation moved far from the starting structure.", "The crystal's relaxation began in space group C2/m with 12 atoms in the primitive cell, and didn't keep that symmetry.", "The magnetic order is undecided, since the order that was lowest in rougher runs has no final run on this structure.", "The pattern of the opposed spins is in doubt, since the order that was lowest in rougher runs seems to lack a change of structure by which the ground state gained.", "Against the structure on which the magnetic orders were first compared, the lowest one's relaxation shifts atoms by up to 0.92 Å.", "The electrons with a U may settle in several states, and this is the lowest that a search found in this cell."]}, "run_times": {"this_property": ["r²SCAN+rVV10 single point, 3 runs (12 atoms, spin-polarised): from 48 s (32 k-points) to 3.7 min (280 k-points) on 16 vCPUs (Intel Xeon), summing to 6.9 min.", "r²SCAN+rVV10 single point with electric field gradients, 2 runs (12 atoms, spin-polarised): 4.3 min (280 k-points) and 6.5 min (630 k-points) on 16 vCPUs (Intel Xeon).", "Together these used 4.7 vCPU-hours."]}}